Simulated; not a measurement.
{"step": "SiFCH3* → CH3* + SiF*", "face": "CoSi₂(110)", "about": "Part of a network of reactions for the thermal atomic layer deposition of CoSi2 on itself. The slab was cut from the crystal at rev-vdW-DF2's lattice (a = 5.349 Å), and is 7.6 Å thick, with its lowest 60% of atoms held and Co and Si outermost. In rev-vdW-DF2 its surface energy is 16% above that of the lowest face that was tried, (111), at chemical potentials midway between those of the film's equilibria with its two neighbouring solids. In rev-vdW-DF2's tests of this slab with Cl, CO and an adatom, a finer k-mesh than the energies' moved an energy of adsorption by up to 0.03 eV (1.8%), a wider cell (where the site was the same) by 0.02 eV (1.3%), and more held layers by 0.03 eV (1.8%), where the percentages are of those energies' mean size.", "method": "Plane-wave PAW DFT in our DFT code. rev-vdW-DF2 made the structures and vibrations, from starts that learned potentials proposed, and r²SCAN+rVV10, optB88-vdW and RPBE are single points on those structures. optB88-vdW is close kin to rev-vdW-DF2, so their agreement shows little, and RPBE has no dispersion, so it binds large fragments too weakly. A star marks what is adsorbed. Each fragment is alone in its cell on a clean face, where a film that grows is crowded and rough. Energies are electronic, with no zero-point energy unless they say so. The slab is Co30Si60, with its lowest 54 atoms held, in a cell of 1.21 nm² by 25 Å, with a dipole correction. Its k-mesh is 2×2 shifted for structures and 3×3 shifted for energies, which are extrapolated from a Gaussian smearing of 0.2 eV. Each energy had a search for lower electronic states. rev-vdW-DF2's also tested for a magnet, and the other methods have spin only where it found one. Wavenumbers are with the slab held still, so by the reduced mass the stretch of a bond to one of its atoms is too low, by up to about half where that atom is much the lighter. Reactants and products are each at their lowest found, and apart, from runs that aren't among those timed here. Atoms count as bonded within 1.22 times the sum of their covalent radii plus 0.1 Å, and hollows of different stacking aren't told apart.", "search": "The learned potential PET-MAD began 18 scans and 40 guesses with the bonds half made, and refined the lowest, which it also tried at 24 other places. Another learned potential climbed from 32 copies of the lowest tops. DFT tried 3 of the lowest paths, and a lower one may exist. Moves between sites and conformers are taken to be faster than the step. One calculator jumped between all these structures, which is the likely cause of any warning on its trajectory's energy.", "known_errors": ["Against 15 barriers of small molecules on Ru, Rh, Ir and NiAl, derived from measurements (three are those of functionals that match molecular beams, one of them RPBE), the mean absolute error was 0.41 eV (46% of the mean size) in rev-vdW-DF2, 0.50 (55%) in r²SCAN+rVV10, 0.35 (39%) in optB88-vdW and 0.16 (18%) in RPBE. On average rev-vdW-DF2 put the 7 from the gas 0.56 eV (77%) too low, the 5 splittings on the surface 0.29 eV (31%) too low and the 3 recombinations 0.28 eV (22%) too high. In rev-vdW-DF2, 29 differences between them of over 0.2 eV (0.87 on average) were 58% off, and 86% had the right sign. So rev-vdW-DF2 missed our pass mark (0.2 eV and 25%, with differences under 50% off and 85% right in sign). RPBE met it. Trends between faces are barely tested. No measured case had a halogen, a precursor or a large ligand, or was on Mo or a silicide.", "A random 162 steps were searched again on PET-MAD alone, about three times as hard and from another seed. In rev-vdW-DF2 its top was over 0.1 eV lower (about 14% of a typical barrier) in 24, and that much higher in 11. Only 10 of the lower ones were converged saddles that lead to the products, and those were at most 0.5 eV lower.", "As a test of the program alone, VASP made r²SCAN+rVV10 single points on the same structures for 1099 steps of smaller fragments without spin. Its barriers differed from our DFT code's by a mean 0.004 eV (0.6% of their mean size), and by at most 0.03."], "outcome": "The top is a saddle that was converged on DFT's forces, with a negative curvature along its mode. DFT relaxations from its two sides gave the structures before and after it. Those could stop at 0.05 eV/Å, so either may be a shelf and no true minimum.", "top_above_the_reactants_eV": {"rev-vdW-DF2": 0.92, "r²SCAN+rVV10": 0.94, "optB88-vdW": 1.02, "RPBE": 0.96, "range": "0.10 eV, 10% of their mean size (0.10 eV without RPBE)"}, "reaction_energy_eV": {"rev-vdW-DF2": -0.13, "r²SCAN+rVV10": -0.27, "optB88-vdW": 0.0, "RPBE": -0.11, "range": "0.27 eV, 212% of their mean size (0.27 eV without RPBE)", "signs": "too near zero to tell"}, "rates": {"about": "By transition-state theory, at kT/h over the highest in free energy of the top and the two sides, with no tunnelling, diffusion or count of equivalent paths. Where two fragments meet, a constant is per site, and is to be multiplied by both coverages. The adsorbate's atoms vibrate harmonically on a rigid slab, with imaginary modes and those under 50 cm⁻¹ raised to that, which understates the entropy of what is loosely bound.", "°C": [200, 300, 400], "forward": {"rev-vdW-DF2_zero_point_change_to_the_top_eV": -0.02, "rev-vdW-DF2_prefactor_over_the_top_at_300_°C_per_s": "1.3e+12", "log10_rate_constant_per_s": {"rev-vdW-DF2": [2.6, 4.3, 5.4], "r²SCAN+rVV10": [2.3, 4.0, 5.3], "optB88-vdW": [1.5, 3.4, 4.7], "RPBE": [2.1, 3.9, 5.1], "range": [1.1, 0.9, 0.7], "range_without_RPBE": [1.1, 0.9, 0.7]}}, "backward": {"rev-vdW-DF2_zero_point_change_to_the_top_eV": -0.01, "rev-vdW-DF2_prefactor_over_the_top_at_300_°C_per_s": "3.6e+12", "log10_rate_constant_per_s": {"rev-vdW-DF2": [1.5, 3.4, 4.8], "r²SCAN+rVV10": [-0.3, 1.9, 3.5], "optB88-vdW": [1.8, 3.7, 5.0], "RPBE": [1.2, 3.2, 4.6], "range": [2.1, 1.8, 1.5], "range_without_RPBE": [2.1, 1.8, 1.5]}}}, "in_rev-vdW-DF2": {"apart": {"SiFCH3*": "Si to 1 Co and 1 Si", "CH3*": "C to 1 Si", "SiF*": "Si to 2 Co and 4 Si"}, "along_the_path": {"before": {"eV_against_the_top_on_the_structures_mesh": -0.91, "parting_C1–Si5_Å": 1.87, "bonded": "Si to 1 Co and 1 Si"}, "top": {"eV_against_the_top_on_the_structures_mesh": 0.0, "parting_C1–Si5_Å": 2.4, "bonded": "C to 1 Co; Si to 1 Co and 2 Si"}, "after": {"eV_against_the_top_on_the_structures_mesh": -0.33, "parting_C1–Si5_Å": 3.27, "bonded": "C to 1 Co; Si to 2 Co and 4 Si"}}, "at_the_top": {"bonds_to_the_slab_Å": {"C1–Co(s)": [2.14], "Si5–Co(s)": [2.28], "Si5–Si(s)": [2.46, 2.46]}, "own_bonds_Å": {"C1–H2": 1.1, "C1–H3": 1.1, "C1–H4": 1.1, "C1–Si5": 2.4, "Si5–F6": 1.61}, "bader_charge_e": -0.11, "bader_charges_e": {"C1": -0.35, "H2": 0.02, "H3": 0.03, "H4": 0.02, "Si5": 1.04, "F6": -0.86}, "work_function_eV": {"clean": 5.09, "with_it": 5.09}, "d_band_centre_of_the_bonded_atoms_when_clean_eV": -1.17, "largest_move_of_a_slab_atom_Å": 0.22, "wavenumbers_cm-1": "183i 96 103 119 221 227 251 272 379 640 751 834 1175 1393 1419 2935 3019 3032", "structure_Å": "C1 0.00 0.00 2.34; H2 0.01 0.96 2.88; H3 -1.04 -0.36 2.35; H4 0.60 -0.74 2.89; Si5 2.05 0.70 1.32; F6 2.56 0.88 2.84; Co(s) 0.17 0.05 0.22; Si(s) 0.81 2.38 0.00; Si(s) 2.10 -1.37 -0.01"}}, "run_times": ["a search for a fragment's poses with the learned potential PET-MAD (96 atoms): 809 s on 16 vCPUs (AMD EPYC).", "a search for a step's saddles with the learned potential PET-MAD (96 atoms): 2,580 s on 16 vCPUs (Intel Xeon).", "rev-vdW-DF2 search for a saddle and its ends in our DFT code, with the learned potential PET-MAD choosing the steps, 2 runs (96 atoms): 938 to 1,296 s each on 16 vCPUs (Intel Xeon).", "rev-vdW-DF2 relaxation of a slab in our DFT code (90 atoms): 25 s on 16 vCPUs (AMD EPYC).", "rev-vdW-DF2 single point on a slab in our DFT code, with a search for lower electronic states, 3 runs (90 to 96 atoms): 59 to 470 s each on 16 vCPUs (AMD EPYC, Intel Xeon).", "r²SCAN+rVV10 single point on a slab in our DFT code, with a search for lower electronic states, 2 runs (90 to 96 atoms): 132 to 161 s each on 16 vCPUs (AMD EPYC).", "optB88-vdW single point on a slab in our DFT code, with a search for lower electronic states, 2 runs (90 to 96 atoms): 55 to 154 s each on 16 vCPUs (AMD EPYC, Intel Xeon).", "RPBE single point on a slab in our DFT code, with a search for lower electronic states, 2 runs (90 to 96 atoms): 38 to 54 s each on 16 vCPUs (AMD EPYC).", "searches for saddles and their ends with a learned potential, and not DFT (96 atoms): 17 s on one shared H100.", "rev-vdW-DF2 force constants of an adsorbate by finite differences in our DFT code (96 atoms): 1,208 s on 16 vCPUs (Intel Xeon)."]}